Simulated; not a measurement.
{"formula": "C4H2CoN2O5S", "space_group": "P2_1", "property": "electric field gradients and quadrupole couplings", "method": {"name": "r²SCAN+rVV10", "program": "dft", "known_error": "In our tests on 74 crystals, none a known magnet or with a U, 83 quadrupole couplings lay typically 10% from the measured ones, but small ones can be far off, and in four salts with nearly degenerate d orbitals Fe's Mössbauer splittings were mostly 1.6 to 3 times too large."}, "notes": ["The gradients are for atoms at rest. Vzz is the tensor's principal value of largest size. A coupling is the size of eQVzz/h, for the isotope's tabulated quadrupole moment Q (Stone, IAEA, INDC(NDS)-0833, 2021). A site's number counts its element's sites in the structure's order.", "The gradients are those of the magnetic state, whose order, uneven filling of the orbitals or slight distortion can give a site a gradient or an asymmetry that the structure's symmetry forbids. Where it makes a site's atoms differ, the largest is given. An NQR line leaves out the hyperfine field of that order, which would split it.", "Our tests had no ²H, and no ¹⁴N in a molecule. Where water or a CH₃, NH₃ or NH₄ group turns, a measured coupling is an average, and can be far smaller.", "The remaining notes are on the crystal's structure and ground state.", "Without a U, the gap in r²SCAN+rVV10 of a compound with moments on an open d shell can be several times too narrow.", "r²SCAN+rVV10 can choose the wrong magnetic order, or give one to a crystal that really has none."], "caution": "Some of these results are doubtful; see the notes after them.", "structure": {"cell": {"a": 6.995, "b": 6.993, "c": 13.214, "beta": 91.13}, "sites": [["Co", "2a", 0.2024, 0, 0.3189], ["Co", "2a", 0.2755, -0.0008, 0.8204], ["C", "2a", 0.1013, 0.3167, 0.1911], ["C", "2a", 0.1909, 0.1767, 0.1205], ["C", "2a", 0.2108, 0.3402, 0.9382], ["C", "2a", 0.2267, 0.1836, 0.0157], ["C", "2a", 0.398, 0.0688, 0.511], ["C", "2a", 0.4153, 0.0627, 0.6177], ["C", "2a", 0.4278, 0.6279, 0.3106], ["C", "2a", 0.4539, 0.5845, 0.5691], ["O", "2a", 0.0084, 0.4528, 0.1539], ["O", "2a", 0.0715, 0.4165, 0.6797], ["O", "2a", 0.1185, 0.2763, 0.284], ["O", "2a", 0.189, 0.5091, 0.9629], ["O", "2a", 0.2313, 0.2832, 0.8471], ["O", "2a", 0.2819, 0.5839, 0.5459], ["O", "2a", 0.2956, 0.7249, 0.3463], ["O", "2a", 0.3525, 0.7231, 0.8245], ["O", "2a", 0.4523, 0.5885, 0.2186], ["O", "2a", 0.4786, 0.0872, 0.34], ["N", "2a", 0.2199, 0.0317, 0.4786], ["N", "2a", 0.2304, 0.006, 0.161], ["N", "2a", 0.2525, 0.0108, 0.661], ["N", "2a", 0.2907, 0.0171, 0.9811], ["H", "2a", 0.1384, 0.3859, 0.7439], ["H", "2a", 0.1572, 0.4915, 0.6355], ["H", "2a", 0.2837, 0.6337, 0.8694], ["H", "2a", 0.3999, 0.6578, 0.7639], ["S", "2a", 0.0856, 0.9827, 0.5742], ["S", "2a", 0.3042, 0.8619, 0.0728]], "relaxed_in": "r²SCAN+rVV10", "starting_structure": "a measured one from the Crystallography Open Database"}, "values": {"sites": {"Co1": {"Vzz_1e21_V_per_m2": -17.1, "asymmetry": 0.26, "Vzz_axis": "towards a neighbouring N", "isotope": "59Co", "quadrupole_coupling_size_MHz": 173, "highest_NQR_line_MHz": 36.9}, "Co2": {"Vzz_1e21_V_per_m2": -11.7, "asymmetry": 0.74, "Vzz_axis": "at 78° to its shortest bond (to O)", "isotope": "59Co", "quadrupole_coupling_size_MHz": 119, "highest_NQR_line_MHz": 24.0}, "C1": {"Vzz_1e21_V_per_m2": 3.29, "asymmetry": 0.14}, "C2": {"Vzz_1e21_V_per_m2": -2.12, "asymmetry": 0.76}, "C3": {"Vzz_1e21_V_per_m2": 3.2, "asymmetry": 0.33}, "C4": {"Vzz_1e21_V_per_m2": -1.94, "asymmetry": 0.75}, "C5": {"Vzz_1e21_V_per_m2": -1.87, "asymmetry": 0.68}, "C6": {"Vzz_1e21_V_per_m2": -2.11, "asymmetry": 0.81}, "C7": {"Vzz_1e21_V_per_m2": 3.14, "asymmetry": 0.1}, "C8": {"Vzz_1e21_V_per_m2": 3.25, "asymmetry": 0.32}, "O1": {"Vzz_1e21_V_per_m2": -14.0, "asymmetry": 0.48, "isotope": "17O", "quadrupole_coupling_size_MHz": 8.67, "highest_NQR_line_MHz": 2.5}, "O2": {"Vzz_1e21_V_per_m2": -12.4, "asymmetry": 0.67, "isotope": "17O", "quadrupole_coupling_size_MHz": 7.69, "highest_NQR_line_MHz": 2.15}, "O3": {"Vzz_1e21_V_per_m2": -10.7, "asymmetry": 0.79, "isotope": "17O", "quadrupole_coupling_size_MHz": 6.61, "highest_NQR_line_MHz": 1.81}, "O4": {"Vzz_1e21_V_per_m2": -13.3, "asymmetry": 0.31, "isotope": "17O", "quadrupole_coupling_size_MHz": 8.26, "highest_NQR_line_MHz": 2.43}, "O5": {"Vzz_1e21_V_per_m2": 10.5, "asymmetry": 0.84, "isotope": "17O", "quadrupole_coupling_size_MHz": 6.48, "highest_NQR_line_MHz": 1.76}, "O6": {"Vzz_1e21_V_per_m2": -13.6, "asymmetry": 0.31, "isotope": "17O", "quadrupole_coupling_size_MHz": 8.43, "highest_NQR_line_MHz": 2.48}, "O7": {"Vzz_1e21_V_per_m2": -14.4, "asymmetry": 0.51, "isotope": "17O", "quadrupole_coupling_size_MHz": 8.89, "highest_NQR_line_MHz": 2.55}, "O8": {"Vzz_1e21_V_per_m2": -12.6, "asymmetry": 0.69, "isotope": "17O", "quadrupole_coupling_size_MHz": 7.81, "highest_NQR_line_MHz": 2.18}, "O9": {"Vzz_1e21_V_per_m2": -10.9, "asymmetry": 0.73, "isotope": "17O", "quadrupole_coupling_size_MHz": 6.77, "highest_NQR_line_MHz": 1.87}, "O10": {"Vzz_1e21_V_per_m2": 10.4, "asymmetry": 0.86, "isotope": "17O", "quadrupole_coupling_size_MHz": 6.46, "highest_NQR_line_MHz": 1.75}, "N1": {"Vzz_1e21_V_per_m2": -6.61, "asymmetry": 0.15, "isotope": "14N", "quadrupole_coupling_size_MHz": 3.27, "highest_NQR_line_MHz": 2.57}, "N2": {"Vzz_1e21_V_per_m2": -6.46, "asymmetry": 0.32, "isotope": "14N", "quadrupole_coupling_size_MHz": 3.19, "highest_NQR_line_MHz": 2.65}, "N3": {"Vzz_1e21_V_per_m2": -6.47, "asymmetry": 0.31, "isotope": "14N", "quadrupole_coupling_size_MHz": 3.2, "highest_NQR_line_MHz": 2.64}, "N4": {"Vzz_1e21_V_per_m2": -6.64, "asymmetry": 0.2, "isotope": "14N", "quadrupole_coupling_size_MHz": 3.28, "highest_NQR_line_MHz": 2.63}, "H1": {"Vzz_1e21_V_per_m2": 3.18, "asymmetry": 0.11, "isotope": "2H", "quadrupole_coupling_size_MHz": 0.22, "highest_NQR_line_MHz": 0.171}, "H2": {"Vzz_1e21_V_per_m2": 2.83, "asymmetry": 0.16, "isotope": "2H", "quadrupole_coupling_size_MHz": 0.196, "highest_NQR_line_MHz": 0.155}, "H3": {"Vzz_1e21_V_per_m2": 2.9, "asymmetry": 0.15, "isotope": "2H", "quadrupole_coupling_size_MHz": 0.201, "highest_NQR_line_MHz": 0.158}, "H4": {"Vzz_1e21_V_per_m2": 3.19, "asymmetry": 0.12, "isotope": "2H", "quadrupole_coupling_size_MHz": 0.221, "highest_NQR_line_MHz": 0.172}, "S1": {"Vzz_1e21_V_per_m2": 21.5, "asymmetry": 0.35, "isotope": "33S", "quadrupole_coupling_size_MHz": 36.0, "highest_NQR_line_MHz": 18.4}, "S2": {"Vzz_1e21_V_per_m2": 21.7, "asymmetry": 0.4, "isotope": "33S", "quadrupole_coupling_size_MHz": 36.4, "highest_NQR_line_MHz": 18.7}}}, "ground_state": {"method": "r²SCAN+rVV10", "program": "dft", "energy_above_hull_meV_per_atom": 186, "magnetic_order": "antiferromagnetic"}, "notes_on_the_results": {"notes": ["By Löwdin's projections, Co1's d orbitals hold 7.23 electrons, and dxy + dx²−y² − (dxz + dyz)/2 − dz² is −0.65, with z along the axis of Vzz; Co2's d orbitals hold 7.24 electrons, and dxy + dx²−y² − (dxz + dyz)/2 − dz² is −0.44, with z along the axis of Vzz. These counts move charge from anions to cations, so they compare only between sites with like neighbours, and to about 0.03 electron. A positive imbalance makes Vzz more positive, but uneven p orbitals, which aren't counted, often outweigh it.", "Where the asymmetry is near 1, Vzz's sign and axis say little."]}, "run_times": {"this_property": ["r²SCAN+rVV10 single point with electric field gradients (60 atoms, 64 k-points, spin-polarised): 12 min on 16 vCPUs (Intel Xeon).", "r²SCAN+rVV10 single point (60 atoms, 64 k-points, spin-polarised): 7.8 min on 16 vCPUs (Intel Xeon).", "Together these used 5.2 vCPU-hours."]}}